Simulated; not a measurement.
{"material": "monolayer PbI₂ on Cd(10-10)", "family": "contacts to monolayer semiconductors", "design": {"channel": "PbI2", "contact": "Cd", "face": "(10-10)"}, "system": "monolayer PbI₂ on Cd(10-10)", "channel": "PbI₂", "contact": "Cd", "contact_structure": "hcp", "contact_face": "(10-10)", "method": "One unstrained sheet on a slab of the contact, relaxed in r²SCAN+rVV10 by our DFT code, with 0.1 eV of Gaussian smearing, from a structure that the learned potential PET-MAD had chosen and relaxed. The Fermi level and the electrostatic potential are from r²SCAN+rVV10 single points in our DFT code. The work of separation is from r²SCAN+rVV10 single points on the whole and its two parts, in our DFT code. The free sheet's HSE06 band edges, from our DFT code, with spin–orbit shifts from HSE06 runs with and without the coupling in our DFT code, are placed by the electrostatic potential at the sheet's innermost atoms. The values are the cells' weighted mean. The check against measurements used spin–orbit shifts from r²SCAN+rVV10 in VASP, and wasn't repeated with the shifts that are used here.", "check_against_measurements": {"summary": "Against published spectra of 18 monolayers on clean conductors (such as those of Bruix et al.), hole barriers were 0.20 eV off (root mean square, and 0.64 at worst), and the change from one channel to another 0.13 eV off, while three monolayer transistors' electron barriers (Xing et al. and Liu et al.) were 0.16 to 0.63 eV under the calculated ones. The change from one contact to another is much less sure: in those spectra it was 0.23 eV off, no better than predicting no change (0.20), and in devices, mostly of thicker flakes that were calculated as one sheet, it was 0.34 eV off against 0.42, a gain that rests on one laboratory's series, with only 5 of 14 large calculated changes measured at half their size or more. One more measured contact gave no result, as its relaxation didn't settle. A later comparison, with one spectrum each of MoSSe, WSSe, PtTe₂, phosphorene, arsenene and PbI₂ (such as that of Sakano et al.), was worse: their hole barriers were 0.38 eV off (0.73 for phosphorene), and a change of channel 0.41 eV, against 0.73 for predicting none. Beyond those, only the dichalcogenides of Mo and W, PtSe₂, InSe and GaSe were compared. The other properties, the metallic compounds and most of the other contacts weren't.", "properties": {"electron barrier": {"bar": "missed, with an error of 0.23 eV in a change of contact in spectra, against 0.20 for predicting no change, though it met the bar in devices and, over all the spectra, for a change of channel", "least_change_taken_as_resolved": "0.45 eV"}, "hole barrier": {"bar": "missed, with an error of 0.23 eV in a change of contact in spectra, against 0.20 for predicting no change, though it met the bar in devices and, over all the spectra, for a change of channel", "least_change_taken_as_resolved": "0.45 eV"}}, "failed": {"a barrier's change between two contacts, against spectra": "an error in a change of 0.23 eV, against a bar of 0.40 and 0.20 for predicting no change, though it beat that against devices"}}, "limits": "This is an ideal, clean and static contact to an undoped sheet, unlike a metal that is evaporated straight onto one. The free sheet's edges are moved rigidly, which leaves out the contact's screening of the gap and the mixing of their states. Barriers read from transistors can be far lower. Only pure Fe, Co and Ni have spin, and no charge density wave is looked for, though a contact's free top layer can relax into one. The sheet can shift one thin slab's work function by up to about 0.3 eV.", "caution": "Some of these results are doubtful; see the notes after them.", "definitions": "The electron barrier is the sheet's conduction edge less the Fermi level, and the hole barrier the Fermi level less its valence edge. The spacing is between the two facing planes of atoms. The work of separation parts the two without letting either relax.", "free_sheet": {"structure": "1T", "lattice_A": [4.556, 4.556], "ionisation_energy_eV": 6.732, "electron_affinity_eV": 4.278}, "values": {"electron_barrier_eV": -0.303, "hole_barrier_eV": 2.757, "work_function_of_slab_underside_eV": null, "vacuum_level_change_on_adding_sheet_eV": null, "rigid_work_of_separation_J_per_m2": null, "spacing_between_outer_planes_A": null}, "cells": [{"contact_thickness": "8 planes", "contact_strains": [0.0074, -0.0433], "area_A2": 161.77, "weight": 0.5, "values": {"electron_barrier_eV": -0.306, "hole_barrier_eV": 2.76, "work_function_of_slab_underside_eV": null, "vacuum_level_change_on_adding_sheet_eV": null, "rigid_work_of_separation_J_per_m2": null, "spacing_between_outer_planes_A": null}, "largest_force_eV_per_A": 0.024, "structure_from_learned_potential": {"cell_A": [[0.0, 7.891, 0.0], [-20.501, -3.945, 0.0], [0.0, 0.0, 29.695]], "symbols": ["I", "Pb", "I", "I", "Pb", "I", "I", "Pb", "I", "I", "Pb", "I", "I", "Pb", "I", "I", "Pb", "I", "I", "Pb", "I", "I", "Pb", "I", "I", "Pb", "I", "Cd", "Cd", "Cd", "Cd", "Cd", "Cd", "Cd", "Cd", "Cd", "Cd", "Cd", "Cd", "Cd", "Cd", "Cd", "Cd", "Cd", "Cd", "Cd", "Cd", "Cd", "Cd", "Cd", "Cd", "Cd", "Cd", "Cd", "Cd", "Cd", "Cd", "Cd", "Cd", "Cd", "Cd", "Cd", "Cd", "Cd", "Cd", "Cd", "Cd", "Cd", "Cd", "Cd", "Cd", "Cd", "Cd", "Cd", "Cd", "Cd", "Cd", "Cd", "Cd", "Cd", "Cd", "Cd", "Cd", "Cd", "Cd", "Cd", "Cd", "Cd", "Cd", "Cd", "Cd", "Cd", "Cd", "Cd", "Cd", "Cd", "Cd", "Cd", "Cd", "Cd", "Cd", "Cd", "Cd", "Cd", "Cd", "Cd", "Cd"], "positions_A": [[-31.491, 2.71, 22.693], [-31.498, 5.341, 20.801], [-29.215, 4.015, 18.894], [-26.927, 2.711, 22.674], [-26.944, 5.345, 20.79], [-24.654, 4.025, 18.886], [-29.213, 6.649, 22.693], [-29.218, 9.28, 20.808], [-26.942, 7.972, 18.874], [-22.388, 2.701, 22.682], [-22.382, 5.34, 20.805], [-20.106, 4.011, 18.891], [-24.661, 6.656, 22.677], [-24.661, 9.283, 20.785], [-22.373, 7.957, 18.879], [-17.82, 2.713, 22.68], [-17.832, 5.345, 20.791], [-15.541, 4.032, 18.883], [-20.1, 6.652, 22.694], [-20.107, 9.279, 20.803], [-17.829, 7.97, 18.875], [-13.276, 2.705, 22.677], [-13.266, 5.343, 20.798], [-10.986, 4.015, 18.884], [-15.548, 6.658, 22.671], [-15.558, 9.288, 20.783], [-13.27, 7.964, 18.883], [-2.085, 5.949, 15.38], [-4.12, 3.962, 15.396], [-0.03, 0.025, 15.409], [-6.165, 1.984, 15.397], [-12.348, 3.98, 15.411], [-8.207, 0.005, 15.413], [-14.378, 1.994, 15.407], [-10.282, -1.948, 15.365], [-16.393, -0.001, 15.402], [-18.466, -1.955, 15.383], [-19.532, 1.034, 15.421], [-1.008, 2.947, 15.422], [-17.44, 2.955, 15.377], [-3.105, 1.026, 15.412], [-9.216, 2.948, 15.4], [-5.137, -0.987, 15.386], [-11.313, 1.034, 15.394], [-7.236, 4.979, 15.426], [-13.319, -0.991, 15.416], [-15.421, -2.921, 15.408], [-1.025, 6.904, 12.574], [-3.075, 4.932, 12.574], [-19.476, -2.959, 12.574], [-5.125, 2.959, 12.574], [-11.275, 4.932, 12.574], [-7.175, 0.986, 12.574], [-13.326, 2.959, 12.574], [-9.225, -0.986, 12.574], [-15.376, 0.986, 12.574], [-17.426, -0.986, 12.574], [-18.451, 1.973, 12.576], [-20.501, 0.0, 12.576], [-16.401, 3.945, 12.576], [-2.05, 1.973, 12.576], [-8.2, 3.945, 12.576], [-4.1, 0.0, 12.576], [-10.25, 1.973, 12.576], [-6.15, 5.918, 12.576], [-12.3, 0.0, 12.576], [-14.35, -1.973, 12.576], [-20.501, -3.945, 9.819], [-2.05, 5.918, 9.819], [-18.451, -1.973, 9.819], [-4.1, 3.945, 9.819], [-10.25, -1.973, 9.819], [-6.15, 1.973, 9.819], [-12.3, 3.945, 9.819], [-8.2, 0.0, 9.819], [-14.35, 1.973, 9.819], [-16.401, 0.0, 9.819], [-17.426, 2.959, 9.822], [-19.476, 0.986, 9.822], [-15.376, -2.959, 9.822], [-1.025, 2.959, 9.822], [-7.175, 4.932, 9.822], [-3.075, 0.986, 9.822], [-9.225, 2.959, 9.822], [-5.125, -0.986, 9.822], [-11.275, 0.986, 9.822], [-13.326, -0.986, 9.822], [-19.476, -2.959, 7.005], [-1.025, 6.904, 7.005], [-17.426, -0.986, 7.005], [-3.075, 4.932, 7.005], [-9.225, -0.986, 7.005], [-5.125, 2.959, 7.005], [-11.275, 4.932, 7.005], [-7.175, 0.986, 7.005], [-13.326, 2.959, 7.005], [-15.376, 0.986, 7.005], [-16.401, 3.945, 7.0], [-18.451, 1.973, 7.0], [-14.35, -1.973, 7.0], [-20.501, 0.0, 7.0], [-6.15, 5.918, 7.0], [-2.05, 1.973, 7.0], [-8.2, 3.945, 7.0], [-4.1, 0.0, 7.0], [-10.25, 1.973, 7.0], [-12.3, 0.0, 7.0]]}, "structure_after_dft": {"cell_A": [[0.0, 7.891, 0.0], [-20.501, -3.945, 0.0], [0.0, 0.0, 29.695]], "symbols": ["I", "Pb", "I", "I", "Pb", "I", "I", "Pb", "I", "I", "Pb", "I", "I", "Pb", "I", "I", "Pb", "I", "I", "Pb", "I", "I", "Pb", "I", "I", "Pb", "I", "Cd", "Cd", "Cd", "Cd", "Cd", "Cd", "Cd", "Cd", "Cd", "Cd", "Cd", "Cd", "Cd", "Cd", "Cd", "Cd", "Cd", "Cd", "Cd", "Cd", "Cd", "Cd", "Cd", "Cd", "Cd", "Cd", "Cd", "Cd", "Cd", "Cd", "Cd", "Cd", "Cd", "Cd", "Cd", "Cd", "Cd", "Cd", "Cd", "Cd", "Cd", "Cd", "Cd", "Cd", "Cd", "Cd", "Cd", "Cd", "Cd", "Cd", "Cd", "Cd", "Cd", "Cd", "Cd", "Cd", "Cd", "Cd", "Cd", "Cd", "Cd", "Cd", "Cd", "Cd", "Cd", "Cd", "Cd", "Cd", "Cd", "Cd", "Cd", "Cd", "Cd", "Cd", "Cd", "Cd", "Cd", "Cd", "Cd", "Cd"], "positions_A": [[-31.49, 2.712, 22.677], [-31.499, 5.339, 20.781], [-29.216, 4.023, 18.88], [-26.932, 2.711, 22.663], [-26.937, 5.342, 20.773], [-24.656, 4.028, 18.867], [-29.216, 6.649, 22.667], [-29.216, 9.281, 20.786], [-26.947, 7.975, 18.863], [-22.386, 2.703, 22.664], [-22.382, 5.34, 20.785], [-20.105, 4.019, 18.88], [-24.661, 6.659, 22.666], [-24.661, 9.284, 20.77], [-22.376, 7.964, 18.865], [-17.826, 2.711, 22.664], [-17.823, 5.343, 20.776], [-15.539, 4.03, 18.878], [-20.102, 6.651, 22.67], [-20.105, 9.278, 20.778], [-17.824, 7.972, 18.864], [-13.271, 2.701, 22.675], [-13.268, 5.339, 20.798], [-10.996, 4.023, 18.875], [-15.555, 6.657, 22.674], [-15.55, 9.282, 20.781], [-13.274, 7.959, 18.873], [-2.085, 5.947, 15.333], [-4.116, 3.959, 15.32], [-0.028, 0.021, 15.353], [-6.157, 1.982, 15.317], [-12.334, 3.968, 15.332], [-8.202, 0.009, 15.349], [-14.376, 1.996, 15.328], [-10.276, -1.949, 15.323], [-16.4, 0.009, 15.329], [-18.463, -1.957, 15.309], [-19.526, 1.033, 15.314], [-1.008, 2.948, 15.341], [-17.439, 2.962, 15.333], [-3.101, 1.022, 15.312], [-9.219, 2.951, 15.339], [-5.131, -0.992, 15.335], [-11.304, 1.023, 15.312], [-7.229, 4.975, 15.324], [-13.317, -0.994, 15.331], [-15.418, -2.915, 15.342], [-1.025, 6.904, 12.556], [-3.075, 4.932, 12.556], [-19.476, -2.959, 12.556], [-5.125, 2.959, 12.556], [-11.275, 4.932, 12.556], [-7.175, 0.986, 12.556], [-13.326, 2.959, 12.556], [-9.225, -0.986, 12.556], [-15.376, 0.986, 12.556], [-17.426, -0.986, 12.556], [-18.451, 1.973, 12.558], [-20.501, 0.0, 12.558], [-16.401, 3.945, 12.558], [-2.05, 1.973, 12.558], [-8.2, 3.945, 12.558], [-4.1, 0.0, 12.558], [-10.25, 1.973, 12.558], [-6.15, 5.918, 12.558], [-12.3, 0.0, 12.558], [-14.35, -1.973, 12.558], [-20.501, -3.945, 9.842], [-2.05, 5.918, 9.842], [-18.451, -1.973, 9.842], [-4.1, 3.945, 9.842], [-10.25, -1.973, 9.842], [-6.15, 1.973, 9.842], [-12.3, 3.945, 9.842], [-8.2, 0.0, 9.842], [-14.35, 1.973, 9.842], [-16.401, 0.0, 9.842], [-17.426, 2.959, 9.845], [-19.476, 0.986, 9.845], [-15.376, -2.959, 9.845], [-1.025, 2.959, 9.845], [-7.175, 4.932, 9.845], [-3.075, 0.986, 9.845], [-9.225, 2.959, 9.845], [-5.125, -0.986, 9.845], [-11.275, 0.986, 9.845], [-13.326, -0.986, 9.845], [-19.476, -2.959, 7.081], [-1.025, 6.904, 7.081], [-17.426, -0.986, 7.081], [-3.075, 4.932, 7.081], [-9.225, -0.986, 7.081], [-5.125, 2.959, 7.081], [-11.275, 4.932, 7.081], [-7.175, 0.986, 7.081], [-13.326, 2.959, 7.081], [-15.376, 0.986, 7.081], [-16.401, 3.945, 7.089], [-18.451, 1.973, 7.089], [-14.35, -1.973, 7.089], [-20.501, 0.0, 7.089], [-6.15, 5.918, 7.089], [-2.05, 1.973, 7.089], [-8.2, 3.945, 7.089], [-4.1, 0.0, 7.089], [-10.25, 1.973, 7.089], [-12.3, 0.0, 7.089]]}}, {"contact_thickness": "10 planes", "contact_strains": [0.0074, -0.0433], "area_A2": 161.77, "weight": 0.5, "values": {"electron_barrier_eV": -0.3, "hole_barrier_eV": 2.754, "work_function_of_slab_underside_eV": null, "vacuum_level_change_on_adding_sheet_eV": null, "rigid_work_of_separation_J_per_m2": null, "spacing_between_outer_planes_A": null}, "largest_force_eV_per_A": 0.038, "structure_from_learned_potential": {"cell_A": [[0.0, 7.891, 0.0], [-20.501, -3.945, 0.0], [0.0, 0.0, 32.404]], "symbols": ["I", "Pb", "I", "I", "Pb", "I", "I", "Pb", "I", "I", "Pb", "I", "I", "Pb", "I", "I", "Pb", "I", "I", "Pb", "I", "I", "Pb", "I", "I", "Pb", "I", "Cd", "Cd", "Cd", "Cd", "Cd", "Cd", "Cd", "Cd", "Cd", "Cd", "Cd", "Cd", "Cd", "Cd", "Cd", "Cd", "Cd", "Cd", "Cd", "Cd", "Cd", "Cd", "Cd", "Cd", "Cd", "Cd", "Cd", "Cd", "Cd", "Cd", "Cd", "Cd", "Cd", "Cd", "Cd", "Cd", "Cd", "Cd", "Cd", "Cd", "Cd", "Cd", "Cd", "Cd", "Cd", "Cd", "Cd", "Cd", "Cd", "Cd", "Cd", "Cd", "Cd", "Cd", "Cd", "Cd", "Cd", "Cd", "Cd", "Cd", "Cd", "Cd", "Cd", "Cd", "Cd", "Cd", "Cd", "Cd", "Cd", "Cd", "Cd", "Cd", "Cd", "Cd", "Cd", "Cd", "Cd", "Cd", "Cd", "Cd", "Cd", "Cd", "Cd", "Cd", "Cd", "Cd", "Cd", "Cd", "Cd", "Cd", "Cd", "Cd", "Cd", "Cd", "Cd", "Cd", "Cd", "Cd", "Cd", "Cd"], "positions_A": [[-18.256, 6.363, 25.396], [-18.26, 9.003, 23.522], [-15.981, 7.684, 21.608], [-13.697, 6.374, 25.395], [-13.699, 9.007, 23.508], [-11.411, 7.685, 21.599], [-15.973, 10.314, 25.402], [-15.981, 12.944, 23.512], [-13.697, 11.632, 21.594], [-9.145, 6.364, 25.397], [-9.14, 8.997, 23.515], [-6.858, 7.683, 21.6], [-11.418, 10.317, 25.393], [-11.428, 12.947, 23.508], [-9.145, 11.619, 21.604], [-4.589, 6.362, 25.404], [-4.586, 8.997, 23.525], [-2.312, 7.68, 21.596], [-6.861, 10.317, 25.402], [-6.87, 12.947, 23.51], [-4.584, 11.623, 21.609], [-0.034, 6.375, 25.403], [-0.034, 8.997, 23.506], [2.251, 7.676, 21.596], [-2.297, 10.315, 25.399], [-2.31, 12.948, 23.515], [-0.028, 11.625, 21.606], [-2.066, 5.936, 18.138], [-4.135, 3.982, 18.145], [-0.045, 0.045, 18.141], [-6.192, 2.002, 18.09], [-12.314, 3.971, 18.16], [-8.274, 0.059, 18.168], [-14.371, 1.993, 18.115], [-10.276, -1.948, 18.127], [-16.452, 0.044, 18.143], [-18.485, -1.945, 18.114], [-19.518, 1.037, 18.12], [-1.058, 2.983, 18.112], [-17.42, 2.958, 18.136], [-3.148, 1.054, 18.151], [-9.237, 2.974, 18.135], [-5.128, -0.977, 18.12], [-11.341, 1.046, 18.125], [-7.216, 4.986, 18.108], [-13.353, -0.975, 18.1], [-15.432, -2.91, 18.129], [-1.025, 6.904, 15.312], [-3.075, 4.932, 15.312], [-19.476, -2.959, 15.312], [-5.125, 2.959, 15.312], [-11.275, 4.932, 15.312], [-7.175, 0.986, 15.312], [-13.326, 2.959, 15.312], [-9.225, -0.986, 15.312], [-15.376, 0.986, 15.312], [-17.426, -0.986, 15.312], [-18.451, 1.973, 15.303], [-20.501, 0.0, 15.303], [-16.401, 3.945, 15.303], [-2.05, 1.973, 15.303], [-8.2, 3.945, 15.303], [-4.1, 0.0, 15.303], [-10.25, 1.973, 15.303], [-6.15, 5.918, 15.303], [-12.3, 0.0, 15.303], [-14.35, -1.973, 15.303], [-20.501, -3.945, 12.563], [-2.05, 5.918, 12.563], [-18.451, -1.973, 12.563], [-4.1, 3.945, 12.563], [-10.25, -1.973, 12.563], [-6.15, 1.973, 12.563], [-12.3, 3.945, 12.563], [-8.2, 0.0, 12.563], [-14.35, 1.973, 12.563], [-16.401, 0.0, 12.563], [-17.426, 2.959, 12.563], [-19.476, 0.986, 12.563], [-15.376, -2.959, 12.563], [-1.025, 2.959, 12.563], [-7.175, 4.932, 12.563], [-3.075, 0.986, 12.563], [-9.225, 2.959, 12.563], [-5.125, -0.986, 12.563], [-11.275, 0.986, 12.563], [-13.326, -0.986, 12.563], [-19.476, -2.959, 9.823], [-1.025, 6.904, 9.823], [-17.426, -0.986, 9.823], [-3.075, 4.932, 9.823], [-9.225, -0.986, 9.823], [-5.125, 2.959, 9.823], [-11.275, 4.932, 9.823], [-7.175, 0.986, 9.823], [-13.326, 2.959, 9.823], [-15.376, 0.986, 9.823], [-16.401, 3.945, 9.825], [-18.451, 1.973, 9.825], [-14.35, -1.973, 9.825], [-20.501, 0.0, 9.825], [-6.15, 5.918, 9.825], [-2.05, 1.973, 9.825], [-8.2, 3.945, 9.825], [-4.1, 0.0, 9.825], [-10.25, 1.973, 9.825], [-12.3, 0.0, 9.825], [-18.451, -1.973, 7.014], [-20.501, -3.945, 7.014], [-16.401, 0.0, 7.014], [-2.05, 5.918, 7.014], [-8.2, 0.0, 7.014], [-4.1, 3.945, 7.014], [-10.25, -1.973, 7.014], [-6.15, 1.973, 7.014], [-12.3, 3.945, 7.014], [-14.35, 1.973, 7.014], [-15.376, -2.959, 7.0], [-17.426, 2.959, 7.0], [-13.326, -0.986, 7.0], [-19.476, 0.986, 7.0], [-5.125, -0.986, 7.0], [-1.025, 2.959, 7.0], [-7.175, 4.932, 7.0], [-3.075, 0.986, 7.0], [-9.225, 2.959, 7.0], [-11.275, 0.986, 7.0]]}, "structure_after_dft": {"cell_A": [[0.0, 7.891, 0.0], [-20.501, -3.945, 0.0], [0.0, 0.0, 32.404]], "symbols": ["I", "Pb", "I", "I", "Pb", "I", "I", "Pb", "I", "I", "Pb", "I", "I", "Pb", "I", "I", "Pb", "I", "I", "Pb", "I", "I", "Pb", "I", "I", "Pb", "I", "Cd", "Cd", "Cd", "Cd", "Cd", "Cd", "Cd", "Cd", "Cd", "Cd", "Cd", "Cd", "Cd", "Cd", "Cd", "Cd", "Cd", "Cd", "Cd", "Cd", "Cd", "Cd", "Cd", "Cd", "Cd", "Cd", "Cd", "Cd", "Cd", "Cd", "Cd", "Cd", "Cd", "Cd", "Cd", "Cd", "Cd", "Cd", "Cd", "Cd", "Cd", "Cd", "Cd", "Cd", "Cd", "Cd", "Cd", "Cd", "Cd", "Cd", "Cd", "Cd", "Cd", "Cd", "Cd", "Cd", "Cd", "Cd", "Cd", "Cd", "Cd", "Cd", "Cd", "Cd", "Cd", "Cd", "Cd", "Cd", "Cd", "Cd", "Cd", "Cd", "Cd", "Cd", "Cd", "Cd", "Cd", "Cd", "Cd", "Cd", "Cd", "Cd", "Cd", "Cd", "Cd", "Cd", "Cd", "Cd", "Cd", "Cd", "Cd", "Cd", "Cd", "Cd", "Cd", "Cd", "Cd", "Cd", "Cd", "Cd"], "positions_A": [[-18.261, 6.362, 25.33], [-18.255, 8.997, 23.45], [-15.981, 7.682, 21.546], [-13.7, 6.368, 25.331], [-13.696, 8.998, 23.444], [-11.417, 7.685, 21.54], [-15.977, 10.311, 25.335], [-15.979, 12.938, 23.447], [-13.699, 11.629, 21.537], [-9.145, 6.362, 25.337], [-9.142, 8.994, 23.454], [-6.869, 7.682, 21.541], [-11.427, 10.316, 25.336], [-11.423, 12.941, 23.443], [-9.146, 11.619, 21.545], [-4.59, 6.366, 25.335], [-4.588, 8.993, 23.445], [-2.318, 7.681, 21.534], [-6.864, 10.314, 25.337], [-6.867, 12.944, 23.45], [-4.586, 11.628, 21.546], [-0.033, 6.372, 25.334], [-0.034, 8.994, 23.437], [2.25, 7.676, 21.536], [-2.307, 10.31, 25.33], [-2.308, 12.943, 23.447], [-0.034, 11.629, 21.539], [-2.062, 5.932, 17.995], [-4.13, 3.981, 18.008], [-0.034, 0.034, 17.998], [-6.185, 2.002, 17.988], [-12.323, 3.976, 17.99], [-8.248, 0.036, 18.002], [-14.37, 1.991, 17.99], [-10.273, -1.953, 18.032], [-16.446, 0.038, 18.01], [-18.487, -1.941, 17.995], [-19.516, 1.034, 18.0], [-1.047, 2.97, 17.993], [-17.425, 2.966, 17.999], [-3.136, 1.041, 18.01], [-9.233, 2.966, 18.001], [-5.134, -0.974, 17.996], [-11.328, 1.037, 18.001], [-7.212, 4.975, 17.986], [-13.348, -0.972, 17.986], [-15.423, -2.912, 18.005], [-1.025, 6.904, 15.255], [-3.075, 4.932, 15.255], [-19.476, -2.959, 15.255], [-5.125, 2.959, 15.255], [-11.275, 4.932, 15.255], [-7.175, 0.986, 15.255], [-13.326, 2.959, 15.255], [-9.225, -0.986, 15.255], [-15.376, 0.986, 15.255], [-17.426, -0.986, 15.255], [-18.451, 1.973, 15.253], [-20.501, 0.0, 15.253], [-16.401, 3.945, 15.253], [-2.05, 1.973, 15.253], [-8.2, 3.945, 15.253], [-4.1, 0.0, 15.253], [-10.25, 1.973, 15.253], [-6.15, 5.918, 15.253], [-12.3, 0.0, 15.253], [-14.35, -1.973, 15.253], [-20.501, -3.945, 12.581], [-2.05, 5.918, 12.581], [-18.451, -1.973, 12.581], [-4.1, 3.945, 12.581], [-10.25, -1.973, 12.581], [-6.15, 1.973, 12.581], [-12.3, 3.945, 12.581], [-8.2, 0.0, 12.581], [-14.35, 1.973, 12.581], [-16.401, 0.0, 12.581], [-17.426, 2.959, 12.579], [-19.476, 0.986, 12.579], [-15.376, -2.959, 12.579], [-1.025, 2.959, 12.579], [-7.175, 4.932, 12.579], [-3.075, 0.986, 12.579], [-9.225, 2.959, 12.579], [-5.125, -0.986, 12.579], [-11.275, 0.986, 12.579], [-13.326, -0.986, 12.579], [-19.476, -2.959, 9.91], [-1.025, 6.904, 9.91], [-17.426, -0.986, 9.91], [-3.075, 4.932, 9.91], [-9.225, -0.986, 9.91], [-5.125, 2.959, 9.91], [-11.275, 4.932, 9.91], [-7.175, 0.986, 9.91], [-13.326, 2.959, 9.91], [-15.376, 0.986, 9.91], [-16.401, 3.945, 9.908], [-18.451, 1.973, 9.908], [-14.35, -1.973, 9.908], [-20.501, 0.0, 9.908], [-6.15, 5.918, 9.908], [-2.05, 1.973, 9.908], [-8.2, 3.945, 9.908], [-4.1, 0.0, 9.908], [-10.25, 1.973, 9.908], [-12.3, 0.0, 9.908], [-18.451, -1.973, 7.175], [-20.501, -3.945, 7.175], [-16.401, 0.0, 7.175], [-2.05, 5.918, 7.175], [-8.2, 0.0, 7.175], [-4.1, 3.945, 7.175], [-10.25, -1.973, 7.175], [-6.15, 1.973, 7.175], [-12.3, 3.945, 7.175], [-14.35, 1.973, 7.175], [-15.376, -2.959, 7.165], [-17.426, 2.959, 7.165], [-13.326, -0.986, 7.165], [-19.476, 0.986, 7.165], [-5.125, -0.986, 7.165], [-1.025, 2.959, 7.165], [-7.175, 4.932, 7.165], [-3.075, 0.986, 7.165], [-9.225, 2.959, 7.165], [-11.275, 0.986, 7.165]]}}], "notes_on_the_results": {"why_null": "Values of work_function_of_slab_underside_eV, vacuum_level_change_on_adding_sheet_eV, rigid_work_of_separation_J_per_m2 and spacing_between_outer_planes_A that aren't known to be sound are left out.", "notes": ["in the first cell, the slab no longer has its crystal's structure, since two of its planes that were built 0.85 Å apart are now nearly level (0.01 Å apart)", "in the second cell, the slab no longer has its crystal's structure, since two of its planes that were built 0.85 Å apart are now nearly level (0.00 Å apart)", "a negative electron barrier means that there is none, and its size is overstated, by up to 0.62 eV, since in the slab's own method, which has no spin–orbit coupling, that band begins to fill so much later"]}, "run_times": ["starting structure from the learned potential PET-MAD, 2 runs (107 to 127 atoms): 51 to 63 s each on 16 vCPUs (AMD EPYC).", "r²SCAN+rVV10 relaxation in our DFT code, 2 runs (107 to 127 atoms): 455 to 1,882 s each on 60 vCPUs (AMD EPYC, Intel Xeon).", "r²SCAN+rVV10 single point in our DFT code, 2 runs (107 to 127 atoms): 246 to 406 s each on 60 vCPUs (AMD EPYC, Intel Xeon).", "r²SCAN+rVV10 single points on the whole and its two parts in our DFT code, 2 runs (107 to 127 atoms): 441 to 651 s each on 60 vCPUs (Intel Xeon).", "HSE06 run on the free sheet of PbI₂ for its spin–orbit shifts, without the coupling, started from r²SCAN, in our DFT code (3 atoms): 760 s on 16 vCPUs (Intel Xeon).", "HSE06 run on the free sheet of PbI₂ for its spin–orbit shifts, with the coupling, started from r²SCAN, in our DFT code (3 atoms): 3,174 s on 16 vCPUs (Intel Xeon)."]}